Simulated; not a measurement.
{"formula": "SrTiO3", "space_group": "Pm-3m", "property": "point defect", "of": {"defect": "Hf on Sr's site"}, "method": {"name": "DD-RSH-CAM supercell at one k-point, with the atoms relaxed from where r²SCAN left them after a search in PBEsol, and corrected for its size, with r²SCAN's changes of energy in a larger supercell of 130 atoms", "program": "Our DFT code for the hybrid's energies, with VASP 6.6.1 for the search and the defect's orbitals, our DFT code for the band gap and the permittivities, and pydefect 0.10.1 for the correction", "known_error": "Only four levels of V to Ni in semiconductors were checked, which were 0.5 eV from measured ones on average and up to 1.2; those tests had no larger supercell, no relaxation in the hybrid and no 4d or 5d guest. This method failed a later check on impurities of many sorts, though it would have passed without the cases in Ge. It missed 6 of 24 measured levels, and we allowed at most a fifth. With each missed one put at a band edge, it was off by 19% of the gap on average, and a guess of mid-gap by 28%. That leaves out 82 more, which it hadn't settled or hadn't been run for. Of the 17 in hosts other than Ge it missed 3, and was off by 14%, against that guess's 25%. Those checks against measurement, and any on this hybrid's levels in the notes, took its energies from VASP, and weren't repeated with our DFT code's, which are used here."}, "notes": ["Where Hf has a partly filled d or f shell, its levels are less sure, since its starting structures and spins come from semilocal functionals, and a hybrid too can misplace such a shell.", "Each charge's spin was chosen at a k-point that splits degenerate levels, and in PBEsol unless another came close there, so a higher one may be the true one. Only the nearest neighbours are listed, so longer bonds may be left out.", "Spin–orbit coupling is left out, though it is strong in the 5d shell of Hf, so any level or spin that involves that shell is less sure.", "The remaining notes are on the crystal's structure and ground state.", "The gap in r²SCAN is typically 20 to 30% too narrow, by our tests."], "caution": "Some of these results are doubtful; see the notes after them.", "values": {"host_band_gap_eV": 4.26, "stable_charges": [2, 1, 0], "further_charges_may_be_stable": true, "transition_levels": [{"charges": "+2/+1", "above_valence_band_eV": 3.95, "below_conduction_band_eV": 0.32}, {"charges": "+1/0", "above_valence_band_eV": null, "below_conduction_band_eV": null}], "capture_of_a_carrier": {"charge_before": 1, "captures": "hole", "zero_phonon_line_eV": 3.95, "relaxation_energy_eV": 1.04, "mean_phonon_energy_meV": 93, "huang_rhys_factor": 11.2, "classical_barrier_to_nonradiative_capture_eV": 2.02, "emission_peak_if_radiative_eV": 2.9, "emission_width_at_300_K_eV": 0.75}}, "structure": {"cell": {"a": 3.907}, "sites": [["Sr", "1a", 0, 0, 0], ["Ti", "1b", 0.5, 0.5, 0.5], ["O", "3c", 0, 0.5, 0.5]], "relaxed_in": "r²SCAN", "starting_structure": "a measured one from the Crystallography Open Database"}, "ground_state": {"method": "r²SCAN", "program": "our DFT code", "energy_above_hull_meV_per_atom": 0, "magnetic_order": "none"}, "notes_on_the_results": {"notes": ["The perfect crystal gains by a distortion that a defect or a carrier set off in another calculation, so it is probably unstable at 0 K, and these numbers are for the undistorted form.", "Charges from +2 to 0 were calculated, in a supercell of 60 atoms whose images lie 9.6 Å apart. There, at one mean-value k-point, away from Γ, VASP relaxed eleven defect structures with PBEsol, and then, with r²SCAN, the best at each charge that the defect held. A relaxation stops, often at its first step in the second functional, once it is predicted to gain under 4 meV more in the first or 8 meV in the second, and that gain is counted. One that runs out of steps may have up to 50 meV left. The size correction (after Kumagai and Oba) uses a static permittivity taken as over 200. In our DFT code's perturbation theory with r²SCAN a polar vibration is imaginary, at 87i cm⁻¹, so the crystal has no static permittivity of its own, and that vibration is taken as real and very soft.", "VASP then relaxed the perfect cell and two of the defect's structures in DD-RSH-CAM, on the same lattice. The perfect cell's atoms hardly moved. The valence-band top is the perfect cell's highest level, moved by r²SCAN's step from its k-point to the true top, and the gap of 4.3 eV is DD-RSH-CAM's by our DFT code. DD-RSH-CAM's share of exact exchange falls from 100% at short range to 18% at long range, which is the inverse of the crystal's electronic permittivity, and is half way between at 0.3 Å. Where a band edge is made of d levels whose shell isn't full, DD-RSH-CAM's gap can be far too wide: by 1 to 3 eV in the monoxides from MnO to NiO (Liu et al., 2020, J. Phys.: Condens. Matter 32, 015502). In our tests it is 0.7 eV too wide in TiO₂, whose shell is empty, and in LiCoO₂, whose cobalt has no moment, it is 6.5 eV where HSE06 gives 4.2. Our DFT code then relaxed each of VASP's DD-RSH-CAM supercells further, with its own PAW files, starting from VASP's spins, and sought no other spin. The hybrid's structures, energies and forces, the potentials for its size corrections and the perfect cell's moves, gain and levels are all our DFT code's. VASP's runs give only the shapes and heights of the defect's orbitals, which decide whether a state counts, and the atoms' shares of the spin.", "With r²SCAN, VASP also relaxed the states that are stable or nearly so in a larger supercell, of 130 atoms whose images lie 12.4 Å apart, and corrected them likewise. That changed their energies by −0.08 eV at +2. DD-RSH-CAM wasn't run in that cell, and its energies at those charges are given the same changes.", "As the Fermi level rises through the gap, the defect's charge goes from +2 to +1, then 0. (+2/+1) lies 3.95 eV above the valence-band top and 0.32 eV below the conduction-band bottom. (+1/0) isn't settled: at a charge of 0, a further electron may well be held like the one before it, but this method can't show by how much. It isn't known whether the defect can turn negative.", "Counting from the valence-band top, the study from r²SCAN's energies, in HSE06's gap of 3.3 eV, has (+2/+1) shallow, under 0.01 eV from the conduction-band bottom by a hydrogen-like model; (+1/0) shallow, under 0.01 eV from the conduction-band bottom by a hydrogen-like model.", "At a charge of +2, it has 6 O at 2.02 to 2.24 Å, where Sr had 12 O at 2.76 Å (of which 6 O are now 3.21 to 3.49 Å away), and lies 0.8 Å off the site. At a charge of +1, with one unpaired electron and 92% of the atoms' spin on one Ti, it has 6 O at 2.02 to 2.22 Å, where Sr had 12 O at 2.76 Å (of which 6 O are now 3.24 to 3.50 Å away), and lies 0.8 Å off the site.", "At a charge of +1 the defect can capture a hole from the valence-band top, which frees 3.95 eV. The atoms then move, and give 1.04 eV to phonons, so the emission peaks at 2.90 eV. Of that relaxation, 0.36 eV is the correction for the cell's size, mostly for the ions' polarisation beyond it. The motion and its forces are only those within the cell. By the forces that set off that motion, the phonons' mean energy is 93 meV, and so the Huang–Rhys factor is 11. That makes the band 0.73 eV wide at half its height in the cold, and 0.75 eV at 300 K. The two states' parabolas cross 2.0 eV up, which is the classical barrier to capture without light. Any error in DD-RSH-CAM's gap passes into these energies. Stiff modes rule the phonons' mean energy, so the Huang–Rhys factor is a lower bound. This isn't the light of a transition within Hf's own d or f shells, which wasn't calculated. This hybrid's light wasn't checked against measurement.", "The functionals r²SCAN, HSE06 and DD-RSH-CAM agree that this defect can turn positive (a donor level), and that it is stable at a charge of +2, +1 and 0. A level counts here however deep it is, and needn't dope the crystal. Further charges may be stable in each. Of the levels that can be compared, (+2/+1) differs most: r²SCAN, HSE06 and DD-RSH-CAM put it 100%, 100% and 93% of the way up their gaps, and differ by 7% of the gap. In r²SCAN and HSE06 it is taken as shallow, with a hydrogen-like model's depth. Levels that aren't settled in DD-RSH-CAM are left out of this comparison, and the functionals may differ more on those. These results aren't independent: each hybrid starts from r²SCAN's structures and spins and tries no other charge, and r²SCAN takes HSE06's band edges."]}, "run_times": {"this_property": ["Our DFT code, r²SCAN DFPT permittivity and Born charges with their ground state (5 atoms, 256 k-points, further k-points of its own for the field's response): 14 s on 4 vCPUs (Intel Xeon Platinum 8259CL).", "Our DFT code, RPA@r²SCAN dielectric matrix at one q-point with its ground state (5 atoms, 2×2×2 k-mesh, 535 empty bands, 150 eV screening cutoff): 4 s on 4 vCPUs (AMD EPYC).", "Our DFT code, DD-RSH-CAM single point (5 atoms, 128 k-points): 7 s on 16 vCPUs (AMD EPYC).", "Our DFT code, r²SCAN single point (5 atoms, 128 k-points): 6 s on 4 vCPUs (Intel Xeon Platinum 8259CL).", "Our DFT code, HSE06 single point (5 atoms, 128 k-points): 5 s on 16 vCPUs (AMD EPYC).", "Our DFT code, r²SCAN single point with band energies (5 atoms, 500 k-points, bands at 4 k-points): 4 s on 4 vCPUs (AMD EPYC).", "Our DFT code, r²SCAN DFPT Γ-point phonons, permittivity and Born charges with their ground state (5 atoms, 256 k-points, further k-points of its own for the field's response): 16 s on 4 vCPUs (Intel Xeon 6975P-C).", "pydefect, finite-size charge corrections, 21 runs: 1 to 3 s each on 4 vCPUs (AMD EPYC), summing to 43 s.", "Our DFT code, DD-RSH-CAM single point of a supercell, 2 runs (60 atoms, 1 k-point): 79 s to 1.9 min each on 4 vCPUs (Intel Xeon).", "Our DFT code, DD-RSH-CAM further relaxation of a supercell's atoms, 3 runs (60 atoms, 1 k-point): from 5.8 min (1 step) to 1.7 h (spin-polarised, 7 steps) on 4 vCPUs (Intel Xeon), summing to 2.2 h.", "Its runs, timed or not, include those on the perfect crystal, and the semilocal search for the defect's structures."]}}